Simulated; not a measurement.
{"formula": "RbPbHgBr5", "space_group": "C2/c", "property": "Bader charges", "method": {"name": "r²SCAN+rVV10, with Bader's analysis of the density", "program": "our DFT code", "known_error": "In our tests on over 100 crystals, our DFT code's and VASP's mean charges of an element differed by 0.01 e in the median, and by about 0.3 e at most, in perchlorates, where our DFT code's match a calculation with all the electrons."}, "notes": ["Sites are numbered by element in the order of the structure's list, and are given only where an element's atoms differ by 0.05 e or more.", "A Bader charge is not an oxidation state: in a salt it's usually smaller, and in an alloy it also counts how the atoms share the space.", "Our own script averages the atoms' charges, and gives any maximum of the density on a bond between two like atoms of a non-metal or metalloid to those atoms.", "The values leave out spin–orbit coupling.", "The remaining notes are on the crystal's structure and ground state.", "Without spin–orbit coupling, the gap in r²SCAN+rVV10 of a halide of Tl or Pb is typically about 10% too narrow.", "With spin–orbit coupling a gap in r²SCAN+rVV10 is usually too narrow, so it needn't be nearer the real one than the gap without."], "structure": {"cell": {"a": 9.56, "b": 12.912, "c": 10.5, "beta": 112.69}, "sites": [["Rb", "4e", 0, 0.3578, 0.25], ["Pb", "4a", 0, 0, 0], ["Hg", "4e", 0, 0.6843, 0.25], ["Br", "4e", 0, 0.0984, 0.25], ["Br", "8f", 0.1294, 0.2133, 0.6096], ["Br", "8f", 0.1781, 0.4333, 0.96]], "relaxed_in": "r²SCAN+rVV10", "starting_structure": "a calculated one from the Alexandria database"}, "values": {"mean_charges_e": {"Rb": 0.87, "Pb": 1.21, "Hg": 0.71, "Br": -0.56}, "charges_of_unlike_sites_e": {"Br1": -0.64, "Br2": -0.52, "Br3": -0.55}, "mean_basin_volumes_Å3": {"Rb": 30.1, "Pb": 25.6, "Hg": 26.8, "Br": 42.0}}, "ground_state": {"method": "r²SCAN+rVV10", "program": "our DFT code", "energy_above_hull_meV_per_atom": 61, "magnetic_order": "none"}, "notes_on_the_results": {"notes": ["The basins leave out 2% of the cell, where the density is under 0.001 electrons per bohr³."]}, "run_times": {"this_property": ["Our DFT code, r²SCAN+rVV10 single point with Bader charges (16 atoms, 84 k-points): 12 s on 16 vCPUs (AMD EPYC)."]}}